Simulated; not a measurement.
{"formula": "Ba2La2Co4O11", "space_group": "P2/m", "property": "Bader charges", "method": {"name": "r²SCAN+U (U = 2.3 eV on Co), with Bader's analysis of the density", "program": "our DFT code", "known_error": "In our tests on over 100 crystals, our DFT code's and VASP's mean charges of an element differed by 0.01 e in the median, and by about 0.3 e at most, in perchlorates, where our DFT code's match a calculation with all the electrons."}, "notes": ["Sites are numbered by element in the order of the structure's list, and are given only where an element's atoms differ by 0.05 e or more.", "A Bader charge is not an oxidation state: in a salt it's usually smaller, and in an alloy it also counts how the atoms share the space.", "Our own script averages the atoms' charges, and gives any maximum of the density on a bond between two like atoms of a non-metal or metalloid to those atoms.", "Electrons between the atoms, as in an electride, count as an atom's unless the density has a maximum there.", "The remaining notes are on the crystal's structure and ground state.", "r²SCAN+U can choose the wrong magnetic order, or give one to a crystal that really has none.", "With a U, an order of the d orbitals can distort a crystal far more than it really does."], "caution": "The crystal's structure or ground state is in some doubt; see the notes after the results.", "structure": {"cell": {"a": 7.723, "b": 3.963, "c": 7.918, "beta": 90.12}, "sites": [["Ba", "2m", 0.0001, 0, 0.752], ["La", "2m", 0.4986, 0, 0.7671], ["Co", "2n", 0.25, 0.5, 0.4992], ["Co", "2n", 0.2506, 0.5, 0.0008], ["O", "1b", 0, 0.5, 0], ["O", "1e", 0.5, 0.5, 0], ["O", "1f", 0, 0.5, 0.5], ["O", "2m", 0.2653, 0, 0.9997], ["O", "2m", 0.2976, 0, 0.5008], ["O", "2n", 0.2894, 0.5, 0.7264], ["O", "2n", 0.2939, 0.5, 0.2743]], "relaxed_in": "r²SCAN+U (U = 2.3 eV on Co)", "starting_structure": "a calculated one from the Open Quantum Materials Database"}, "values": {"mean_charges_e": {"Ba": 1.58, "La": 2.17, "Co": 1.55, "O": -1.24}, "charges_of_unlike_sites_e": {"Co1": 1.62, "Co2": 1.48, "O1": -1.28, "O2": -1.22, "O3": -1.26, "O4": -1.27, "O5": -1.24, "O6": -1.22, "O7": -1.23}, "mean_basin_volumes_Å3": {"Ba": 21.3, "La": 17.0, "Co": 8.4, "O": 12.0}}, "ground_state": {"method": "r²SCAN+U", "program": "our DFT code", "energy_above_hull_meV_per_atom": 18, "magnetic_order": "antiferromagnetic"}, "notes_on_the_results": {"notes": ["The remaining notes are on the crystal's structure and ground state.", "The crystal's structure is within 0.1 Å of space group Pmmm.", "The crystal's relaxation began in space group Pmmm with 19 atoms in the primitive cell, and didn't keep that symmetry.", "The crystal comes out as a metal with its U, which suits insulators: a U favours moments, and an order of charges or orbitals that would open a gap can be missed."]}, "run_times": {"this_property": ["Our DFT code, r²SCAN+U single point with Bader charges (38 atoms, 200 k-points, spin-polarised): 2.5 min on 16 vCPUs (AMD EPYC)."]}}